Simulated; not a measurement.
{"formula": "Ag2ZnSnS4", "space_group": "I-42m", "property": "point defect", "of": {"defect": "Al on Sn's site"}, "method": {"name": "HSE06 supercell at one k-point, with the atoms held where r²SCAN left them after a search in PBEsol, and corrected for its size", "program": "VASP 6.6.1, with our DFT code for the band gap and the permittivities, and pydefect 0.10.1 for the correction", "known_error": "Only two deep acceptors' levels were checked, which were 0.06 and 0.13 eV deeper than measured."}, "notes": ["Charges from +1 to −1 were calculated, in a supercell of 48 atoms whose images lie 10.6 Å apart. There, at one mean-value k-point, away from Γ, VASP relaxed seven defect structures with PBEsol, and then, with r²SCAN, the best at each charge that the defect held. A relaxation stops, often at its first step in the second functional, once it is predicted to gain under 4 meV more in the first or 8 meV in the second, and that gain is counted. One that runs out of steps may have up to 50 meV left. The size correction (after Kumagai and Oba) uses a static permittivity of 8.8 to 10.3 by axis.", "Only the nearest neighbours are listed, so longer bonds may be left out.", "The remaining notes are on the crystal's structure and ground state.", "A real form can lie above another if it is made at high pressure or temperature. DFT can also misrank two forms, as r²SCAN puts rutile above anatase, and hcp Co above bcc.", "r²SCAN puts Cu's and Ag's filled d levels too high, so such a compound's gap is typically 0.6 to 1.1 eV too narrow, and can close."], "caution": "Some of these results are doubtful; see the notes after them.", "structure": {"cell": {"a": 5.482, "c": 12.202}, "sites": [["Ag", "4d", 0, 0.5, 0.25], ["Zn", "2a", 0, 0, 0], ["Sn", "2b", 0, 0, 0.5], ["S", "8i", 0.2442, 0.2442, 0.1145]], "relaxed_in": "r²SCAN", "starting_structure": "a calculated one from the Materials Project"}, "values": {"host_band_gap_eV": 1.34, "stable_charges": [0, -1], "transition_levels": [{"charges": "0/-1", "above_valence_band_eV": null, "below_conduction_band_eV": null}]}, "ground_state": {"method": "r²SCAN", "program": "our DFT code", "energy_above_hull_meV_per_atom": 20, "magnetic_order": "none"}, "notes_on_the_results": {"notes": ["VASP then ran HSE06 on three of the defect's structures and on the perfect cell, with the atoms held. Those are the states that were stable in r²SCAN or might become so, and the hybrid hasn't tested any other charge. The valence-band top is the perfect cell's highest level, moved by r²SCAN's step from its k-point to the true top, and the gap of 1.3 eV is HSE06's by our DFT code. These values leave out spin–orbit coupling, which narrows the ground state's gap by 0.02 eV.", "A carrier is widely spread in the hybrid. In so small a cell its exchange with itself and the size correction then make its level too deep, so that isn't settled. In our tests such acceptors came out 0.15 to 0.35 eV deeper than measured.", "As the Fermi level rises through the gap, the defect's charge goes from 0 to −1. (0/−1) isn't settled, and came out 0.18 eV above the valence-band top and 1.16 eV below the conduction-band bottom. No positive state was found to be stable in the gap (though the crossing (+1/0) lies only 0.20 eV inside the valence band).", "Counting from the valence-band top, the study from r²SCAN's energies, in the same gap, has (0/−1) shallow, about 0.097 eV from the valence-band top by a hydrogen-like model.", "At a charge of −1, it has 4 S at 2.27 Å, where Sn had 4 S at 2.43 Å. At a charge of 0, with one unpaired electron and 44% of the atoms' spin on six S, it has 4 S at 2.27 Å, where Sn had 4 S at 2.43 Å.", "At a charge of 0 a carrier has a wide orbital, which in so small a cell gains up to 0.12 eV too much by exchange with itself, so it may be bound that much less.", "The remaining notes are on the crystal's structure and ground state.", "The crystal lies 20 meV per atom above another structure of this formula, one from Alexandria in space group I-4."]}, "run_times": {"this_property": ["Our DFT code, HSE06 single point with band energies (8 atoms, 75 k-points, bands at 1 k-point): 33 s on 16 vCPUs (AMD EPYC).", "Our DFT code, r²SCAN single point with band energies (8 atoms, 147 k-points, bands at 4 k-points): 6 s on 4 vCPUs (AMD EPYC).", "Our DFT code, r²SCAN DFPT Γ-point phonons, permittivity and Born charges with their ground state (8 atoms, 200 k-points, 600-point k-mesh for the density and further k-points of its own for the field's response): 5.3 min on 4 vCPUs (Intel Xeon 6975P-C).", "pydefect, finite-size charge corrections, 10 runs: 2 to 3 s each on 4 vCPUs (AMD EPYC), summing to 24 s.", "Its runs, timed or not, include those on the perfect crystal, and the semilocal search for the defect's structures."]}}